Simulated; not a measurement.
{"formula": "Sr2I3Cl", "space_group": "C2/m", "property": "spin–orbit splittings at the band edges", "method": {"name": "r²SCAN with spin–orbit coupling", "program": "dft", "known_error": "In our tests on 11 semiconductors with no atom heavier than tellurium, r²SCAN's split-off energies were typically 5% under the measured ones (in Carrier and Wei, arXiv:cond-mat/0403409), while its gaps are usually too narrow, and its spin splittings have had only one test against measurement (Sakano et al., arXiv:1205.3005)."}, "notes": ["The bands, and so the gap, were made self-consistent with spin–orbit coupling, with no atom moved.", "The crystal has an inversion, which with time reversal keeps every level twofold, so no band's spins are split.", "Coordinates of k are in the reciprocal axes of the conventional cell.", "The remaining notes are on the crystal's structure and ground state.", "The gap of a halide in r²SCAN+rVV10 is typically 25 to 35% too narrow, by our tests.", "With spin–orbit coupling a gap in r²SCAN+rVV10 is usually too narrow, so it needn't be nearer the real one than the gap without."], "caution": "Some of these results are doubtful; see the notes after them.", "values": {"r²SCAN_gap_without_the_coupling_eV": 4.16, "r²SCAN_gap_with_the_coupling_eV": 3.93, "valence_top_at": "Γ", "conduction_bottom_at": "zone-boundary point k = (1, 0, 0)", "valence_spin_splitting_meV": 0, "valence_spin_splitting_coefficient_α_eV_Å": 0, "conduction_spin_splitting_meV": 0, "conduction_spin_splitting_coefficient_α_eV_Å": 0}, "structure": {"cell": {"a": 18.165, "b": 4.794, "c": 12.17, "beta": 115.81}, "sites": [["Sr", "4i", 0.1072, 0, 0.4308], ["Sr", "4i", 0.3579, 0, 0.1771], ["I", "4i", 0.1556, 0, 0.0149], ["I", "4i", 0.278, 0, 0.3835], ["I", "4i", 0.4467, 0, 0.7714], ["Cl", "4i", 0.0722, 0, 0.6526]], "relaxed_in": "r²SCAN+rVV10", "starting_structure": "a calculated one from the Alexandria database"}, "ground_state": {"method": "r²SCAN+rVV10", "program": "dft", "energy_above_hull_meV_per_atom": 28, "magnetic_order": "none"}, "notes_on_the_results": {"notes": ["Without the coupling, the valence edge at Γ has three levels within 338 meV. With it, the second pair of levels there lies 215 meV lower than the first, and the third 551 meV lower. The closest fit to one threefold level has a split-off energy of 380 meV. That doesn't count as a value, since levels so far apart may be unrelated, and fit by chance.", "Without the coupling, the conduction edge isn't a threefold level that lies clear of the other bands, so it gets no split-off energy."]}, "run_times": {"this_property": ["r²SCAN single point, 2 runs (12 atoms): 7 s (24 k-points) and 17 s (96 k-points) on 4 vCPUs (AMD EPYC).", "r²SCAN single point with band energies, 2 runs (12 atoms, 24 k-points): 9 s (bands at 61 k-points) and 10 s (bands at 43 k-points) on 16 vCPUs.", "r²SCAN single point with band energies, 2 runs (12 atoms, 24 k-points, bands at 11 k-points): 10 to 11 s each on 4 vCPUs (AMD EPYC).", "r²SCAN+SOC single point with band energies (12 atoms, 24 k-points, with a search for the band edges over many further k-points): 21 s on 16 vCPUs (AMD EPYC).", "Together these used 14 vCPU-minutes."]}}